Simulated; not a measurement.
{"formula": "Ba5Au4Zn", "space_group": "P4/mmm", "property": "optical response and colour of a metal", "method": {"name": "r²SCAN", "program": "dft", "known_error": "In our tests on 21 metals, its reflectance near 633 nm missed the measured one by 4 percentage points in the median, but by 19 to 28 in copper, TiN and AuAl₂, and in an earlier test by 38 in VN."}, "notes": ["The spectrum is that of independent particles, without local fields or spin–orbit coupling. The free electrons' damping isn't calculated, but taken as 0.1 eV. The transitions between bands are smeared by 0.1 eV, and their lifetimes, which would smooth peaks and dips, are left out.", "A reflectance is a flat surface's at normal incidence, and the colour is that of its mirror reflection in daylight. They and ε are means over polarisations. The film is free-standing and has that mean ε, and the sunlight is AM1.5G. The sphere is far smaller than the wavelength, and a value for a range is a mean over photon energy. The dip is the lowest clear local minimum from 390 to 750 nm, and its place is only rough.", "r²SCAN puts the filled d bands of Au too high, so any transitions from them begin too low, in a true metal by some tenths of an eV.", "The lowest plasmon is taken as the first energy at which ε₁ rises through zero with an ε₂ under 2, or under 5 if that zero is sharp. The strongest peak of energy loss can lie far higher."], "values": {"unscreened_plasma_energy_of_free_electrons_eV": 4.26, "least_unscreened_plasma_energy_over_polarisations_eV": 4.17, "polarisation_of_plasmon_and_onset": "none, as they are those of the mean ε", "lowest_plasmon_eV": 2.89, "interband_onset_eV": null, "width_of_clear_window_above_plasmon_eV": 0.0, "reflectance_percent": {"450 nm": 37, "550 nm": 40, "633 nm": 48, "650 nm": 50}, "permittivity_at_633_nm": {"ε1": -3.0, "ε2": 6.3}, "dip_in_reflectance": {"wavelength_nm": 410, "reflectance_percent": 11}, "interband_ε2": {"0.5 eV": 26, "0.75 eV": 7.9, "1 eV": 7.0, "1.25 eV": 8.3, "1.5 eV": 8.6, "2 eV": 5.9, "3 eV": 2.1, "5 eV": 4.9}, "plasmonic_quality_−ε1/ε2_at_633_nm": 0.47, "colour_CIELAB": {"L*": 71, "a*": -2, "b*": 8, "C*": 8}, "sunlight_absorbed_by_an_opaque_piece_percent": 44, "daylight_through_a_10_nm_film_percent": 52, "width_of_hyperbolic_range_eV": 0.0, "absorption_of_a_small_sphere_in_water_um2_per_um3": {"400 to 700 nm": 38, "700 to 1350 nm": 12}, "mean_interband_ε2_from_800_to_2500_nm": 9.3}, "structure": {"cell": {"a": 4.002, "c": 20.051}, "sites": [["Ba", "1a", 0, 0, 0], ["Ba", "2g", 0, 0, 0.1986], ["Ba", "2g", 0, 0, 0.3962], ["Au", "2h", 0.5, 0.5, 0.0993], ["Au", "2h", 0.5, 0.5, 0.2978], ["Zn", "1d", 0.5, 0.5, 0.5]], "relaxed_in": "r²SCAN", "starting_structure": "a calculated one from the Alexandria database"}, "ground_state": {"method": "r²SCAN", "program": "dft", "energy_above_hull_meV_per_atom": 36, "magnetic_order": "none"}, "notes_on_the_results": {"notes": ["The free electrons' plasma energy is 4.26 eV (4.3 across c and 4.2 along c). With the transitions between bands, the lowest plasmon lies at 2.89 eV, where the mean ε₁ rises through zero and ε₂, with the free electrons' part, is 2.5. With such a loss a zero counts only if its width is under a fifth of its energy, and this one's width is 0.44 eV. By axis, the lowest plasmons are: 2.87 eV across c and 2.93 eV along c.", "Up to 8 eV, the mean ε₂ of the transitions between bands has local peaks of 8.6 at 1.5 eV, 8.1 at 3.7 eV, 6.9 at 4.5 eV and 4.5 at 6.7 eV. It is already over 1 at 0.3 eV, the lowest energy that is looked at, so no onset is given. It is over 1 at the plasmon, so no clear window, in which it would stay under 1, opens there.", "At 633 nm, depending on the polarisation, it reflects 46% across c and 50% along c, a contrast of 3 points by the unrounded values.", "Between 0.5 and 5 eV, a small sphere of it in water absorbs with its most prominent peak at 2.74 eV, where its cross-section for each volume is 63 μm² per μm³ and ε is −2.0 + 3.5i for the polarisation that absorbs most. By 5 eV that cross-section has risen further, to 91. The sphere's plasmon needs ε₁ near −3.5 and a small ε₂.", "From 5.86 eV to 6.00 eV, ε₁ is negative for one polarisation and positive for another. But to count as hyperbolic it has to be larger in size than ε₂ in both, and no such range is 0.05 eV wide. Within that stretch it comes nearest at 5.93 eV, where ε is 0.10 + 3.6i across c and −0.11 + 3.6i along c."]}, "run_times": {"this_property": ["r²SCAN single point with independent-particle optics (10 atoms, 256 k-points, 128-point k-mesh for the optics, 184 bands, k·p interpolation between the k-points): 2.3 min on 4 vCPUs (AMD EPYC)."]}}